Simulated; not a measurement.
{"material": "amorphous Ge₃₅As₅Se₆₀", "nominal_atomic_percent": {"As": 5.0, "Ge": 35.0, "Se": 60.0}, "how_its_cells_were_made": "A learned potential (a NEP) cooled 6 melts of about 100 atoms (starting temperature 1200 K) at 0.7 K/ps, under 0.3 GPa, and another, PET-MAD, annealed them. VASP, in r²SCAN+rVV10 without spin, then relaxed each glass's atoms and volume at 0 K. The melts were cooled under a load, which was chosen to bring six trial glasses near their measured densities. So fast a quench leaves more disorder than a real glass has, and the composition may really crystallise or unmix.", "cell": "Number 3 of 6. One cell's values scatter about the glass's.", "atoms_in_the_cell": {"As": 4, "Ge": 35, "Se": 60}, "structure": {"method": "A learned potential's quench, last relaxed in r²SCAN+rVV10 by our DFT code.", "cubic_cell_side_angstrom": 14.279, "positions_angstrom": {"As": [[10.23, 13.03, 8.85], [1.29, 8.88, 4.71], [5.91, 3.89, 13.06], [2.75, 8.42, 8.03]], "Ge": [[11.77, 10.43, 2.32], [3.6, 11.46, 12.62], [6.07, 13.5, 14.12], [3.67, 3.93, 6.79], [11.26, 7.41, 5.52], [3.23, 4.98, 0.79], [12.54, 4.82, 7.49], [10.48, 11.84, 3.88], [7.37, 2.9, 4.15], [0.04, 9.47, 10.01], [9.36, 6.07, 11.73], [13.34, 13.68, 2.49], [5.44, 0.23, 11.97], [2.41, 2.24, 13.67], [5.19, 2.02, 6.7], [1.15, 12.65, 5.24], [1.48, 8.59, 13.03], [3.23, 9.7, 5.95], [10.65, 6.58, 2.13], [1.81, 1.13, 7.61], [9.53, 7.8, 0.17], [4.43, 6.7, 7.75], [11.48, 7.55, 9.32], [3.75, 10.09, 9.43], [1.68, 7.59, 1.58], [10.69, 1.37, 11.22], [13.26, 0.89, 13.19], [13.67, 2.9, 9.68], [9.85, 11.35, 6.2], [6.49, 9.42, 7.18], [5.83, 2.73, 0.98], [7.85, 2.78, 11.96], [8.43, 10.86, 1.06], [10.92, 3.91, 4.17], [10.44, 9.5, 10.39]], "Se": [[14.09, 10.68, 5.26], [4.14, 5.88, 5.54], [12.57, 10.24, 11.44], [12.11, 2.5, 7.9], [8.67, 13.26, 6.98], [14.04, 7.86, 0.19], [10.42, 6.01, 7.84], [3.79, 13.18, 10.95], [14.25, 5.1, 9.1], [9.02, 11.37, 10.12], [1.2, 14.19, 3.38], [1.39, 4.27, 13.41], [11.96, 4.64, 2.01], [10.66, 10.74, 0.26], [4.65, 9.58, 11.61], [1.35, 10.95, 13.11], [11.81, 13.77, 4.3], [5.37, 9.08, 5.1], [7.65, 8.7, 1.52], [13.2, 5.76, 5.46], [3.5, 2.24, 1.52], [1.24, 1.49, 9.9], [9.32, 2.1, 3.26], [4.24, 2.37, 11.98], [6.38, 4.42, 2.53], [1.58, 11.26, 9.38], [4.18, 12.25, 0.51], [8.81, 9.26, 6.65], [12.71, 2.96, 11.96], [7.64, 4.19, 6.16], [2.36, 9.53, 2.7], [7.06, 0.73, 1.39], [8.59, 8.35, 11.43], [0.2, 13.77, 7.11], [5.59, 11.28, 8.39], [8.33, 12.3, 2.96], [12.47, 1.2, 1.14], [11.71, 11.52, 7.69], [3.4, 12.04, 5.56], [8.46, 4.39, 10.28], [11.73, 6.27, 11.35], [3.84, 4.78, 9.01], [13.75, 11.53, 1.62], [9.54, 1.93, 13.33], [6.54, 7.43, 8.51], [1.8, 5.57, 2.72], [1.27, 7.64, 10.92], [3.39, 7.68, 14.14], [1.6, 2.97, 6.14], [12.37, 8.24, 3.06], [1.27, 0.22, 13.29], [7.2, 0.87, 10.55], [12.05, 13.65, 11.95], [8.61, 5.51, 13.88], [7.7, 12.0, 13.36], [7.27, 2.47, 7.74], [9.47, 6.08, 4.25], [13.41, 8.3, 8.14], [4.04, 0.35, 7.91], [5.73, 1.19, 4.56]]}}, "density": {"method": "The volume that VASP's r²SCAN+rVV10 gave after the learned potential's quench.", "known_error": "It was about 4% under the measured density in 32 chalcogenide glasses and films.", "g_per_cm3": 4.32}, "thermal_conductivity": {"method": "Calculated by the harmonic theory of Allen and Feldman, in r²SCAN+rVV10 without spin, by our plane-wave PAW DFT code. That relaxed the cell's atoms again at its volume, to 0.003 eV/Å, and found its force constants by perturbation theory, at 300 eV and Γ. They were interpolated to 4×4×4 wavevectors, with the long-ranged forces of the Born charges. A mode's diffusivity sums its couplings to the others by the heat flux, and we gave that sum's delta function a Gaussian's standard deviation of 0.43 meV, which is four spacings of the lower half of the modes. The modes have Bose–Einstein statistics, and the structure is frozen at every temperature. Anharmonicity, the long free paths of sound waves, any electrons' heat and a film's interfaces are left out.", "known_error": "It usually reads low, and it failed its check on changes. For about 35 chalcogenide glasses and films at room temperature, it gave a median of about 0.75 of the measured value, and 0.6 to 1.15 for eight in ten. Most bulk selenides read about 0.7, as did Ge₂Sb₂Te₅, the best-measured film, while one laboratory's films and two Te-rich glasses mostly read high. It followed the changes among bulk Ge–Ga–Se glasses, but among like tellurides it did worse than assuming none. Other temperatures are unchecked, and many such glasses soften or crystallise below 600 K.", "at_300_k_w_per_m_k": 0.166, "along_x_y_and_z_at_300_k_w_per_m_k": [0.15, 0.173, 0.174], "by_temperature_w_per_m_k": {"100 K": 0.145, "150 K": 0.156, "200 K": 0.161, "250 K": 0.164, "300 K": 0.166, "400 K": 0.167, "500 K": 0.168, "600 K": 0.168}}, "dielectric_response": {"method": "Perturbation theory in r²SCAN+rVV10 by our DFT code, on one shifted k-point, with the ions' part from the harmonic modes at Γ. One soft mode can dominate that part in a cell.", "known_error": "These weren't checked against measurements, and defect levels in a quenched cell's gap can inflate them. In 99 chalcogenide cells the electronic constant was a median 6% above that of a method in VASP, and the static one 9%.", "electronic_dielectric_constant": 7.2, "static_dielectric_constant": 11.0, "mean_born_charges_e": {"As": 0.74, "Ge": 2.24, "Se": -1.35}}, "run_times": ["r²SCAN+rVV10 relaxation, perturbation theory with a field and Allen–Feldman sums in our DFT code (99 atoms): 1,032 s on 16 vCPUs (AMD EPYC)."]}